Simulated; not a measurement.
{"formula": "YZrFe2Ge2C", "space_group": "Cm", "property": "electric field gradients and quadrupole couplings", "method": {"name": "r²SCAN", "program": "dft", "known_error": "In our tests on 74 crystals, none a known magnet or with a U, 83 quadrupole couplings lay typically 10% from the measured ones, but small ones can be far off, and in four salts with nearly degenerate d orbitals Fe's Mössbauer splittings were mostly 1.6 to 3 times too large."}, "notes": ["The gradients are for atoms at rest. Vzz is the tensor's principal value of largest size. A coupling is the size of eQVzz/h, for the isotope's tabulated quadrupole moment Q (Stone, IAEA, INDC(NDS)-0833, 2021). A site's number counts its element's sites in the structure's order.", "The gradients are those of the magnetic state, whose order, uneven filling of the orbitals or slight distortion can give a site a gradient or an asymmetry that the structure's symmetry forbids. Where it makes a site's atoms differ, the largest is given. An NQR line leaves out the hyperfine field of that order, which would split it.", "The remaining notes are on the crystal's structure and ground state.", "r²SCAN puts the magnetic metals Cr, Fe and Co too low in energy beside many of their compounds, so one that has been made can seem unstable, most of all where that element is among its competing phases.", "A non-collinear magnetic order, of which none was calculated, may be lower.", "r²SCAN can give a metal moments that are too large, or that the real one lacks, and can choose the wrong order."], "caution": "Some of these results are doubtful; see the notes after them.", "structure": {"cell": {"a": 10.491, "b": 3.712, "c": 6.834, "beta": 124.75}, "sites": [["Y", "2a", 0, 0, 0], ["Zr", "2a", 0.1247, 0, 0.5672], ["Fe", "2a", 0.3623, 0, 0.2076], ["Fe", "2a", 0.766, 0, 0.3656], ["Ge", "2a", 0.4155, 0, 0.6139], ["Ge", "2a", 0.7063, 0, 0.9483], ["C", "2a", 0.5691, 0, 0.3075]], "relaxed_in": "r²SCAN", "starting_structure": "a calculated one from the Open Quantum Materials Database"}, "values": {"sites": {"Y": {"Vzz_1e21_V_per_m2": -1.86, "asymmetry": 0.84}, "Zr": {"Vzz_1e21_V_per_m2": 3.38, "asymmetry": 1.0, "isotope": "91Zr", "quadrupole_coupling_size_MHz": 14.4, "highest_NQR_line_MHz": 3.81}, "Fe1": {"Vzz_1e21_V_per_m2": -5.04, "asymmetry": 0.48}, "Fe2": {"Vzz_1e21_V_per_m2": -4.06, "asymmetry": 0.45}, "Ge1": {"Vzz_1e21_V_per_m2": 8.0, "asymmetry": 0.13, "Vzz_axis": "towards a neighbouring Ge", "isotope": "73Ge", "quadrupole_coupling_size_MHz": 37.9, "highest_NQR_line_MHz": 6.31}, "Ge2": {"Vzz_1e21_V_per_m2": 7.87, "asymmetry": 0.05, "Vzz_axis": "towards a neighbouring Ge", "isotope": "73Ge", "quadrupole_coupling_size_MHz": 37.3, "highest_NQR_line_MHz": 6.21}, "C": {"Vzz_1e21_V_per_m2": -1.53, "asymmetry": 0.53}}}, "ground_state": {"method": "r²SCAN", "program": "dft", "energy_above_hull_meV_per_atom": 84, "magnetic_order": "antiferromagnetic"}, "notes_on_the_results": {"notes": ["By Löwdin's projections, Ge1's p orbital along the axis of Vzz holds 0.96 electrons, and the two across it 1.14 each on average; Ge2's p orbital along the axis of Vzz holds 0.95 electrons, and the two across it 1.14 each on average. These counts move charge from anions to cations, so they compare only between sites with like neighbours, and to about 0.03 electron. In our tests an imbalance of under 0.2 electron followed the gradient poorly.", "At Y, Zr, Fe1, Fe2 and C, a coarser mesh of k-points may change the gradient by up to a quarter, or by 0.04 × 10²¹ V/m² where it is small.", "Where the asymmetry is near 1, Vzz's sign and axis say little.", "The remaining notes are on the crystal's structure and ground state.", "Against the structure on which the magnetic orders were first compared, the lowest one's relaxation strains the crystal by up to 3.0% and shifts atoms by up to 0.09 Å."]}, "run_times": {"this_property": ["r²SCAN single point with electric field gradients, 2 runs (14 atoms, spin-polarised): 72 s (480 k-points) and 2.0 min (960 k-points) on 16 vCPUs (AMD EPYC).", "r²SCAN single point (14 atoms, 480 k-points, spin-polarised): 72 s on 16 vCPUs (AMD EPYC).", "Together these used 71 vCPU-minutes."]}}